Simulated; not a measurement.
{"formula": "SrMoSiO5", "space_group": "C2/c", "property": "lattice thermal conductivity", "of": {"temperature_K": 600}, "method": {"name": "the phonons' Boltzmann equation with three-phonon, four-phonon and isotope scattering but none by spins, and wave-like tunnelling between branches, on forces from r²SCAN+U", "program": "The DFT code, phono3py 4.13 and FourPhonon 1.3, with our own scripts for the force constants", "known_error": "Our test against measurement left out runs that failed such a check."}, "notes": ["The crystal is taken as perfectly ordered, and any mixing of its elements on one kind of site, as in a solid solution, would usually lower the conductivity, and greatly if their masses differ widely.", "The forces are those of the antiferromagnetic state that was calculated, at 0 K. Heat that the spins carry is left out, and so is their scattering of phonons. That scattering would lower the lattice's part, above all where the spins are disordered. In our test at 300 K, MnF₂, MnO and MnTe, and NiO and Fe₂O₃ with a U, came out at 0.7 to 1.4 times their measured conductivities, but Cr₂O₃ at 3.4 times.", "Wavevectors q are in the reciprocal axes of the conventional cell.", "The remaining notes are on the crystal's structure and ground state.", "The gap in r²SCAN+U may be too narrow, but a U on Mo or W can also open a gap in a crystal that is really a metal.", "r²SCAN+U can choose the wrong magnetic order, or give one to a crystal that really has none."], "caution": "Some of these results are doubtful; see the notes after them.", "values": {"conductivity_W_per_m_K": null}, "structure": {"cell": {"a": 6.795, "b": 9.088, "c": 7.295, "beta": 114.25}, "sites": [["Sr", "4e", 0, 0.3338, 0.25], ["Mo", "4a", 0, 0, 0], ["Si", "4e", 0, 0.6852, 0.25], ["O", "4e", 0, 0.0629, 0.25], ["O", "8f", 0.0975, 0.2145, 0.6197], ["O", "8f", 0.1838, 0.4258, 0.9045]], "relaxed_in": "r²SCAN+U (U = 2.7 eV on Mo)", "starting_structure": "a calculated one from the Alexandria database"}, "ground_state": {"method": "r²SCAN+U", "program": "dft", "energy_above_hull_meV_per_atom": 2, "magnetic_order": "antiferromagnetic"}, "notes_on_the_results": {"notes": ["Those differ slightly, which adds to the error of any difference between the runs, and can by itself fail a check.", "The conductivity isn't settled, since the fitted force constants miss the cubic forces by 29.8%, where the limit is 25%. That is a failure of the fit, which in a magnet or a metal can come of the electrons changing their state as the atoms move.", "The solution itself came to 2.78 W/(m K), as a mean over directions. That and the figures below may be far off, and count as no values. The force constants were fitted to the forces in 46 randomly displaced supercells, with Born charges found by perturbation theory with PBEsol+U, on the crystal as relaxed in that, with a U of 4.38 eV on Mo.", "By direction, the solution came to 2.72 W/(m K) along a, 2.34 along b and 3.12 along c, and its principal values are 2.34, 2.70 and 3.31. The lowest lies along b.", "The heat capacity is 2.92 MJ/(m³ K). In displacements as large as classical thermal motion's, the cubic forces are 21% of the harmonic ones. The strongest bonds set that figure, which says little of a loosely held atom. Over all the modes, most of which carry little heat, the phonons' widths are on average 4.3% of their frequencies. Four-phonon collisions make 13% of the scattering of those that carry the heat.", "Half of the heat is carried by phonons below 99 cm⁻¹, and nine tenths below 590, in a spectrum that reaches 971 and whose widest gap runs from 703 to 836. Half is carried by free paths of over 3.6 nm, in modes that hold 2.3% of the heat capacity. Half is carried by phonons that are faster than 3.3 km/s, and half by those that live longer than 1.3 ps. These medians follow whichever modes still carry the heat, so more scattering can raise them.", "By frequency, in steps of 100 cm⁻¹ from zero, the shares of the heat are 50, 21, 6, 4, 4, 5 and 6%, with 3% above 700. By branch, counted from the lowest at each wavevector, the first 6 carry 10, 20, 14, 10, 6 and 3%, and the other 42 together 37%.", "These are the 8 modes with the largest shares of the heat on this mesh of 490 wavevectors, each with its number of equivalent wavevectors, its frequency, speed and lifetime, and their joint share: branch 2 at q = (0, 0, 1/7), ×2, 30 cm⁻¹, 5.4 km/s, 22 ps, 4.3%; branch 4 at q = (0, 1/5, 0), ×2, 60 cm⁻¹, 8.0 km/s, 6.7 ps, 3.2%; branch 2 at q = (0, 1/5, 0), ×2, 26 cm⁻¹, 3.4 km/s, 37 ps, 3.2%; branch 2 at q = (1/7, 0, 0), ×2, 24 cm⁻¹, 3.3 km/s, 32 ps, 2.5%; branch 1 at q = (0, 1/5, 1/7), ×4, 37 cm⁻¹, 3.7 km/s, 14 ps, 2.3%; branch 3 at q = (1/7, 0, 0), ×2, 57 cm⁻¹, 7.1 km/s, 5.8 ps, 2.1%; branch 2 at q = (1/7, 1/5, 0), ×4, 46 cm⁻¹, 4.3 km/s, 8.0 ps, 1.8%; branch 2 at q = (1/7, 0, −1/7), ×2, 36 cm⁻¹, 5.1 km/s, 8.2 ps, 1.6%. The modes nearest Γ also stand for the longer waves that the mesh misses, so their shares, and those of the lowest frequencies, depend on the mesh.", "It would be 16% higher without four-phonon scattering, the same with one isotope of each element, and the same by relaxation times, which treat every collision as resisting the flow. Tunnelling between modes gives 24% of it, or 0.68 W/(m K), which is left out of the shares of the heat above. Our own correction for the longest sound waves, which phono3py's mesh samples poorly, gives 9% of the conductivity. In grains of 100 nm, whose walls scatter every phonon, it is 2.46 W/(m K), or 88% as much. That includes 0.68 W/(m K) of tunnelling, which was calculated again with the walls' scattering added to the modes' widths. Of the heat in those grains, tunnelling aside, half is carried below 118 cm⁻¹ and nine tenths below 615, and the lowest three branches carry 36%. With tunnelling, the conductivity within such a grain is 2.34 W/(m K) along a, 2.01 along b and 2.97 along c. Tunnelling isn't calculated again for the mean values without four-phonon scattering and with one isotope of each element, but is held at 0.68 W/(m K).", "By the fitted force constants, the lowest optical mode at Γ is 57 cm⁻¹, moving the atoms mostly along c, with 93% of its kinetic energy on Sr; and the lowest mode of the waves that double the cell, at q = (1/2, 1/2, 1/2), is 48 cm⁻¹, with 72% of its kinetic energy on Sr, 16% on O and 11% on Mo. A mode can be low because its atoms are heavy, so these shares needn't show which atom is held most loosely.", "At 600 K its phonons are strongly damped. Heat then also shifts their frequencies, which is left out, and can change the value by a third or more.", "A separate calculation of its harmonic spectrum, by frozen waves, found no imaginary mode at its own wavevectors."]}, "run_times": {"this_property": ["Drawing of randomly displaced supercells: 4 s on 4 vCPUs (AMD EPYC).", "r²SCAN+U single point, 49 runs (spin-polarised): from 61 s (96 atoms, 6 k-points) to 23 min (160 atoms, 16 k-points) on 16 vCPUs (AMD EPYC), summing to 3.5 h.", "r²SCAN+U single point (160 atoms, 12 k-points, spin-polarised): 83 min on 16 vCPUs (AMD EPYC).", "PBEsol+U single point, 2 runs (32 atoms, 24 k-points, spin-polarised): 15 to 21 s each on 4 vCPUs (AMD EPYC).", "PBEsol+U single point (32 atoms, 96 k-points, spin-polarised): 20 s on 16 vCPUs (AMD EPYC).", "PBEsol+U search for the lowest filling of the orbitals (32 atoms, 8 k-points, spin-polarised, light settings): 93 s on 4 vCPUs (AMD EPYC).", "PBEsol+U relaxation (32 atoms, 24 k-points, spin-polarised, 6 steps): 16 s on 16 vCPUs (AMD EPYC).", "PBEsol+U single point with band energies, 3 runs (32 atoms, 96 k-points, spin-polarised): from 22 s (bands at 17 k-points) to 36 s (bands at 71 k-points) on 16 vCPUs (AMD EPYC), summing to 81 s.", "PBEsol+U DFPT permittivity and Born charges with their ground state (32 atoms, 60 k-points, 6×6×6 k-mesh for the density and further k-points of its own for the field's response, spin-polarised): 6.2 min on 32 vCPUs (AMD EPYC).", "phono3py and FourPhonon, phonon Boltzmann transport with three-phonon scattering and randomly sampled four-phonon processes, after a fit of force constants to given forces (16 atoms, 490 three-phonon q-points): 9.0 min on 16 vCPUs (AMD EPYC).", "Together these used 84 vCPU-hours."]}}